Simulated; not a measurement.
{"material": "amorphous SiO₂/largely crystalline HfO₂ with an oxide layer of 50% La and 50% Na, at 10.9×10¹⁴ cations/cm²", "family": "thinner and thicker dipole layers between amorphous silica and largely crystalline hafnia", "design": {"dopant": "Na", "codopant": "La", "share": 50, "cations": 12}, "added_cations_1e14_per_cm2": {"La": 5.44, "Na": 5.44}, "method": "Learned potentials made this structure. NEP89 quenched the two films, and PET-MAD relaxed them, and then, with every mass set to 25 u, melted the middle of the stack at 5000 K, held it at 3200 K for 4.5 ps, cooled it to 1400 K in 9 ps and then to 100 K, and relaxed it. r²SCAN at 500 eV (PAW, Γ point, dipole correction) then relaxed it for up to 12 steps, towards 0.12 eV/Å. Atoms tagged 0 stayed where the potentials put them, and those tagged 2 moved as one body. The undoped stacks' and crystalline oxides' values were calculated beforehand in the DFT code, with the same PAW files. A threshold shift is the vacuum step of a blank, which is the same stack with a layer of HfO₂, less this stack's. The blank's layer has as many cations as this one. What HSE06 adds to the blank is taken from a blank with eight. No cell was tested for whether bonds still join the silica to the hafnia.", "check_against_measurements": "At this dose the method failed its check. With La, Al and Y, mean shifts from the blank were 0.37 V off, where predicting no shift gives 0.29, though the three came out in the measured order. From the stack with no layer, which wasn't the check's zero, they were 0.20 V off. The measured values were interpolated or scaled from other doses, and the other elements and quantities are unchecked at this one. Measured with La alone, in other stacks: −55 mV for each 10¹⁴/cm² (Suarez-Segovia et al., IEEE Electron Device Letters), and −0.35 V from a cap of unknown dose (Sato et al., VLSI Symposium 2008). No measured shift was compared for Na.", "limits": "There is no silicon channel, gate metal or fixed charge, and the layer was put at the interface by hand. The potentials have no explicit long-range electrostatics. PET-MAD's energies favour large dipoles more than r²SCAN's do, so it probably exaggerates differences between layers. The slab's free faces can set its gap. The melt's height is fixed by an assumed volume for each oxide, which the added thickness mostly repeats.", "note": "This is one small glass. Its step scatters from glass to glass by 0.6 to 1.2 V, depending on the layer, so only the mean of many is a prediction. A state's shares are as the DFT code divides it among the atoms, and another division would give other shares.", "zero_of_the_shifts": "The blank only adds HfO₂ to HfO₂, which should shift nothing, yet its vacuum step lies 0.41 ± 0.05 V from that of the stack with no layer, for an unknown cause. So the zero of these shifts is unsure by about that much, and those from the blank were mostly more negative than the measured ones.", "threshold_shift_of_all_cells_V": {"mean": -1.613, "standard_error": 0.081, "cells": 126, "mean_from_the_stack_with_no_layer": -1.198}, "r2SCAN": {"vacuum_step_hafnia_less_silica_eV": -0.846, "slab_gap_eV": 4.073, "highest_filled_state_shares": {"O": 0.92, "Si": 0.0, "Hf": 0.03, "La": 0.04, "Na": 0.0}, "lowest_empty_state_shares": {"O": 0.44, "Si": 0.0, "Hf": 0.53, "La": 0.02, "Na": 0.0}, "threshold_shift_V": -0.902, "largest_force_left_eV_per_angstrom": 0.099, "dopants": {"La": {"effective_coordination_number": 5.14, "oxygen_bond_angstrom": 2.392, "share_of_its_oxygens_on_Si": 0.48, "share_of_its_oxygens_on_Hf": 0.68}, "Na": {"effective_coordination_number": 3.71, "oxygen_bond_angstrom": 2.345, "share_of_its_oxygens_on_Si": 0.84, "share_of_its_oxygens_on_Hf": 0.32}}, "Si_O_Si_bridges": 38, "oxygens_on_one_Si": 20, "O_O_bonds": 0}, "structure_from_the_learned_potentials": {"cell_angstrom": [10.5, 10.5, 30.0], "elements": "O Si O O O Si Si Si Si O O Si O O O O Si O O O O O O Si O Si O O O O O Si O O O O Si O O Si O O Si O Si Si O O O Si Si Si Si O Si Si O Si O O O Si Si O O O O O O O O O O Hf O O O Hf Hf Hf O O O Hf O O O O Hf Hf Hf Hf O Hf Hf O O O O O Hf Hf O O O Hf Hf Hf O O O O O O O Hf O O O O O O O Hf O O Hf Hf Hf O O Hf O O O O Hf O O O O O O Hf La O Na La Na O O O O La O O Na O La O O La O La Na O Na Na", "tags": "100111011111110000011000110101110111101010111000010100011101000001110001222211122121211111112122112221212221222211121112211212122111221122112212111111111111111111111111", "positions_angstrom": [[4.684, 8.733, 12.194], [4.524, 10.298, 5.947], [1.972, 4.996, 6.493], [3.186, 0.139, 9.748], [2.255, 5.404, 10.89], [5.561, 3.122, 11.514], [3.104, 3.962, 7.063], [0.772, 3.727, 14.729], [5.984, 9.028, 11.305], [0.595, 0.243, 13.961], [9.543, 6.794, 10.6], [1.823, 1.222, 13.497], [4.774, 1.711, 11.172], [8.663, 1.735, 12.271], [4.598, 0.019, 7.585], [3.506, 0.895, 5.284], [0.924, 6.164, 6.958], [7.426, 4.479, 6.34], [9.435, 8.549, 8.657], [5.662, 8.517, 15.956], [6.834, 10.392, 11.625], [1.912, 10.171, 6.889], [0.801, 6.593, 8.528], [9.848, 1.529, 6.291], [2.266, 0.818, 11.962], [8.067, 6.61, 11.321], [3.828, 8.836, 5.723], [9.484, 9.748, 12.1], [4.62, 3.964, 6.396], [5.833, 3.195, 13.075], [4.579, 4.281, 10.916], [10.494, 7.611, 9.539], [3.237, 8.404, 8.242], [7.018, 3.304, 10.726], [6.952, 4.381, 15.678], [7.811, 2.161, 17.168], [3.251, 1.392, 10.782], [7.57, 10.186, 7.54], [8.359, 5.698, 12.607], [2.565, 8.672, 6.767], [3.023, 0.985, 14.519], [9.697, 3.078, 6.698], [8.395, 0.363, 11.525], [7.18, 7.936, 11.569], [4.888, 9.561, 16.869], [2.15, 1.126, 6.167], [9.974, 0.565, 7.605], [9.91, 5.659, 6.574], [6.497, 2.114, 6.927], [3.141, 4.309, 10.136], [7.138, 0.727, 6.357], [10.123, 9.445, 13.578], [8.919, 4.444, 7.046], [8.658, 4.427, 8.665], [4.135, 9.626, 8.87], [7.286, 4.426, 9.565], [5.39, 9.097, 9.747], [7.017, 3.678, 17.1], [6.092, 4.233, 8.542], [0.577, 8.122, 13.555], [2.488, 2.455, 7.063], [8.942, 10.105, 8.423], [6.124, 3.7, 6.999], [1.508, 7.546, 6.284], [8.492, 1.073, 5.512], [7.147, 5.866, 10.223], [8.816, 0.31, 9.895], [1.084, 8.402, 10.39], [3.309, 4.565, 8.528], [6.03, 0.002, 5.411], [0.724, 1.404, 5.434], [2.544, 2.753, 10.247], [3.716, 2.717, 22.898], [5.466, 3.834, 23.179], [0.219, 5.244, 22.697], [5.459, 5.204, 24.648], [5.573, 3.202, 17.679], [7.943, 0.749, 20.881], [7.077, 4.543, 20.336], [7.218, 1.251, 24.289], [7.216, 10.494, 22.707], [0.172, 4.024, 18.89], [1.965, 10.454, 24.661], [3.29, 2.89, 20.095], [7.213, 7.968, 22.89], [5.461, 9.23, 21.107], [1.362, 2.78, 13.482], [9.108, 6.432, 19.877], [0.644, 10.404, 20.308], [3.733, 10.049, 20.348], [2.101, 8.296, 18.085], [1.272, 6.884, 15.194], [3.704, 5.244, 22.698], [9.246, 2.624, 18.73], [8.969, 3.832, 23.182], [8.962, 5.207, 24.649], [1.976, 9.146, 21.141], [5.284, 3.903, 21.032], [8.971, 10.455, 24.659], [5.466, 10.455, 24.662], [5.463, 9.085, 23.189], [1.845, 4.735, 17.745], [3.713, 10.493, 22.705], [2.208, 10.266, 18.787], [0.218, 2.717, 22.9], [3.709, 6.496, 24.283], [1.966, 3.835, 23.186], [0.13, 5.205, 20.572], [0.218, 10.495, 22.701], [0.212, 7.969, 22.893], [5.47, 2.397, 24.709], [1.958, 7.648, 24.713], [7.879, 4.419, 18.315], [6.132, 6.216, 19.9], [2.469, 2.68, 18.311], [3.717, 1.248, 24.289], [5.146, 0.677, 16.518], [8.934, 9.483, 21.056], [3.597, 8.14, 19.376], [1.969, 2.397, 24.716], [5.464, 7.645, 24.711], [1.24, 6.415, 19.207], [7.298, 2.428, 19.825], [7.211, 6.498, 24.278], [0.549, 8.335, 16.526], [7.209, 5.243, 22.693], [9.886, 7.026, 18.086], [8.964, 9.085, 23.185], [0.218, 1.246, 24.289], [1.933, 4.164, 21.083], [0.131, 5.742, 16.75], [6.026, 1.294, 18.319], [7.22, 2.718, 22.895], [8.959, 7.647, 24.71], [7.635, 0.095, 18.998], [3.453, 4.756, 18.98], [1.962, 9.085, 23.186], [3.711, 7.968, 22.899], [2.188, 1.27, 20.722], [4.699, 1.357, 19.847], [1.963, 5.205, 24.66], [8.967, 2.398, 24.716], [8.983, 4.045, 21.037], [0.212, 6.499, 24.283], [2.624, 7.49, 11.95], [2.963, 7.113, 14.168], [4.88, 2.274, 14.867], [3.861, 6.235, 20.571], [7.556, 7.562, 15.149], [8.251, 7.971, 17.511], [1.864, 3.639, 15.959], [9.715, 1.478, 20.413], [8.962, 9.342, 14.683], [2.096, 1.138, 16.799], [10.367, 1.245, 17.807], [0.712, 5.229, 14.092], [0.216, 5.073, 11.837], [2.589, 6.516, 16.859], [8.104, 3.582, 13.647], [3.27, 9.316, 16.663], [0.129, 8.857, 18.913], [7.135, 8.217, 19.692], [5.316, 9.712, 18.45], [9.091, 10.056, 16.849], [4.582, 6.472, 15.775], [9.85, 3.126, 15.12], [0.682, 0.064, 10.407], [4.072, 9.276, 14.295]]}, "structure_after_r2SCAN": {"cell_angstrom": [10.5, 10.5, 30.0], "elements": "O Si O O O Si Si Si Si O O Si O O O O Si O O O O O O Si O Si O O O O O Si O O O O Si O O Si O O Si O Si Si O O O Si Si Si Si O Si Si O Si O O O Si Si O O O O O O O O O O Hf O O O Hf Hf Hf O O O Hf O O O O Hf Hf Hf Hf O Hf Hf O O O O O Hf Hf O O O Hf Hf Hf O O O O O O O Hf O O O O O O O Hf O O Hf Hf Hf O O Hf O O O O Hf O O O O O O Hf La O Na La Na O O O O La O O Na O La O O La O La Na O Na Na", "tags": "100111011111110000011000110101110111101010111000010100011101000001110001222211122121211111112122112221212221222211121112211212122111221122112212111111111111111111111111", "positions_angstrom": [[4.73, 8.788, 12.138], [4.524, 10.298, 5.947], [1.972, 4.996, 6.493], [3.19, 0.143, 9.728], [2.275, 5.413, 10.866], [5.581, 3.116, 11.509], [3.104, 3.962, 7.063], [0.89, 3.794, 14.613], [6.035, 9.071, 11.264], [0.68, 0.294, 13.96], [9.565, 6.792, 10.58], [1.895, 1.275, 13.448], [4.815, 1.706, 11.125], [8.731, 1.768, 12.222], [4.598, 0.019, 7.585], [3.506, 0.895, 5.284], [0.924, 6.164, 6.958], [7.426, 4.479, 6.34], [9.435, 8.549, 8.657], [5.844, 8.594, 15.814], [6.893, 10.421, 11.602], [1.912, 10.171, 6.889], [0.801, 6.593, 8.528], [9.848, 1.529, 6.291], [2.318, 0.801, 11.937], [8.091, 6.632, 11.302], [3.828, 8.836, 5.723], [9.575, 9.802, 12.053], [4.62, 3.964, 6.396], [5.856, 3.189, 13.066], [4.592, 4.271, 10.915], [10.507, 7.625, 9.531], [3.237, 8.404, 8.242], [7.034, 3.305, 10.717], [7.076, 4.41, 15.61], [7.971, 2.182, 17.08], [3.286, 1.396, 10.759], [7.57, 10.186, 7.54], [8.379, 5.766, 12.618], [2.565, 8.672, 6.767], [3.116, 1.084, 14.456], [9.697, 3.078, 6.698], [8.454, 0.391, 11.499], [7.223, 7.974, 11.51], [5.051, 9.608, 16.74], [2.15, 1.126, 6.167], [9.974, 0.565, 7.605], [9.91, 5.659, 6.574], [6.497, 2.114, 6.927], [3.155, 4.303, 10.135], [7.138, 0.727, 6.357], [10.218, 9.497, 13.527], [8.919, 4.444, 7.046], [8.658, 4.427, 8.665], [4.135, 9.626, 8.87], [7.288, 4.43, 9.564], [5.422, 9.122, 9.71], [7.168, 3.689, 17.019], [6.092, 4.233, 8.542], [0.661, 8.172, 13.493], [2.488, 2.455, 7.063], [8.942, 10.105, 8.423], [6.124, 3.7, 6.999], [1.508, 7.546, 6.284], [8.492, 1.073, 5.512], [7.156, 5.866, 10.227], [8.837, 0.336, 9.872], [1.101, 8.436, 10.351], [3.309, 4.565, 8.528], [6.03, 0.002, 5.411], [0.724, 1.404, 5.434], [2.562, 2.748, 10.23], [3.885, 2.733, 22.787], [5.635, 3.85, 23.069], [0.388, 5.26, 22.587], [5.628, 5.221, 24.538], [5.721, 3.204, 17.579], [8.09, 0.745, 20.769], [7.232, 4.539, 20.24], [7.388, 1.267, 24.178], [7.385, 10.51, 22.596], [0.339, 4.044, 18.783], [2.134, 10.47, 24.55], [3.466, 2.919, 19.969], [7.382, 7.984, 22.779], [5.649, 9.276, 20.995], [1.443, 2.831, 13.361], [9.288, 6.463, 19.771], [0.814, 10.443, 20.191], [3.898, 10.077, 20.247], [2.28, 8.314, 17.987], [1.399, 6.941, 15.104], [3.873, 5.261, 22.587], [9.413, 2.649, 18.66], [9.138, 3.848, 23.071], [9.131, 5.223, 24.538], [2.136, 9.177, 21.032], [5.437, 3.903, 20.922], [9.14, 10.471, 24.548], [5.635, 10.471, 24.551], [5.632, 9.101, 23.078], [2.01, 4.762, 17.627], [3.882, 10.509, 22.594], [2.389, 10.285, 18.688], [0.387, 2.734, 22.789], [3.878, 6.512, 24.172], [2.135, 3.851, 23.075], [0.296, 5.227, 20.455], [0.386, 10.511, 22.59], [0.381, 7.985, 22.782], [5.639, 2.414, 24.598], [2.127, 7.664, 24.602], [8.03, 4.427, 18.231], [6.297, 6.218, 19.826], [2.629, 2.714, 18.187], [3.886, 1.264, 24.178], [5.286, 0.725, 16.403], [9.085, 9.492, 20.952], [3.766, 8.167, 19.282], [2.138, 2.413, 24.605], [5.633, 7.661, 24.6], [1.413, 6.433, 19.088], [7.448, 2.426, 19.729], [7.38, 6.514, 24.167], [0.697, 8.379, 16.444], [7.378, 5.26, 22.583], [10.063, 7.072, 17.985], [9.133, 9.102, 23.074], [0.387, 1.262, 24.178], [2.112, 4.191, 20.965], [0.285, 5.782, 16.639], [6.181, 1.298, 18.211], [7.389, 2.735, 22.784], [9.128, 7.664, 24.599], [7.796, 0.102, 18.88], [3.629, 4.783, 18.848], [2.131, 9.102, 23.075], [3.88, 7.984, 22.788], [2.361, 1.302, 20.609], [4.853, 1.375, 19.723], [2.132, 5.222, 24.549], [9.136, 2.414, 24.605], [9.157, 4.056, 20.916], [0.381, 6.516, 24.172], [2.693, 7.517, 11.891], [3.081, 7.213, 14.088], [4.868, 2.547, 14.97], [4.02, 6.245, 20.451], [7.695, 7.564, 15.016], [8.411, 7.986, 17.424], [1.992, 3.681, 15.83], [9.858, 1.489, 20.33], [9.039, 9.384, 14.608], [2.237, 1.132, 16.716], [10.528, 1.259, 17.749], [0.863, 5.295, 13.979], [0.243, 5.089, 11.767], [2.743, 6.55, 16.749], [8.145, 3.609, 13.593], [3.437, 9.333, 16.551], [0.305, 8.889, 18.825], [7.308, 8.213, 19.588], [5.482, 9.729, 18.321], [9.211, 10.09, 16.765], [4.694, 6.598, 15.618], [9.955, 3.216, 14.998], [0.717, 0.106, 10.342], [4.192, 9.432, 14.189]]}, "run_times": ["melt and quench of 2 cells with the learned potential PET-MAD, 64 runs (168 atoms): 3,001 to 10,819 s each on 4 vCPUs (AMD EPYC, Intel Xeon).", "r²SCAN relaxation, 126 runs (168 atoms): 140 to 1,086 s each on 16 vCPUs (AMD EPYC, Intel Xeon).", "HSE06 single point, 4 runs (168 atoms): 629 to 934 s each on 16 vCPUs (AMD EPYC, Intel Xeon)."]}